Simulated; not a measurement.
{"formula": "CsLiCdP2O7", "space_group": "Pmc2_1", "property": "elastic stiffness", "method": {"name": "r²SCAN, from the stresses under strains of about 1% with the atoms relaxed, at 0 K", "program": "dft", "known_error": "In our tests of r²SCAN on semiconductors and insulators without moments, the bulk modulus was typically 6% from the measured one (167 crystals), and the shear modulus 4%, mostly too high (57)."}, "notes": ["The constants are the independent ones, in Voigt's notation, with x along a and y in the plane of a and b.", "The first three moduli are a polycrystal's, as Hill's means of Reuss's and Voigt's bounds, and they give the sound speeds and the Debye temperature. The hydrostatic bulk modulus is a single crystal's, in the limit of zero pressure. The minimum conductivity is Cahill's estimate of what vibrations alone would carry in the same solid fully disordered, at high temperature, and isn't the crystal's.", "An elastically stable crystal can still have unstable vibrations.", "The remaining notes are on the crystal's structure and ground state.", "The gap in r²SCAN is typically 20 to 30% too narrow, by our tests."], "structure": {"cell": {"a": 12.69, "b": 5.341, "c": 10.612}, "sites": [["Cs", "2a", 0, 0.0204, 0], ["Cs", "2b", 0.5, 0.4758, 0.2561], ["Li", "4c", 0.25, 0.479, 0.0134], ["Cd", "4c", 0.249, 0.0845, 0.7238], ["P", "4c", 0.1178, 0.4683, 0.2558], ["P", "4c", 0.3817, 0.0122, 0.498], ["O", "2a", 0, 0.4534, 0.8007], ["O", "2b", 0.5, 0.0637, 0.0414], ["O", "4c", 0.1202, 0.1848, 0.2571], ["O", "4c", 0.1379, 0.4106, 0.6278], ["O", "4c", 0.1894, 0.4064, 0.8527], ["O", "4c", 0.3123, 0.1735, 0.0694], ["O", "4c", 0.3594, 0.2746, 0.5469], ["O", "4c", 0.379, 0.0144, 0.8558]], "relaxed_in": "r²SCAN", "starting_structure": "a calculated one from the Materials Cloud three-dimensional crystals database, as copied in the data set Massive Atomic Diversity"}, "values": {"bulk_modulus_GPa": 50.1, "shear_modulus_GPa": 22.9, "young_modulus_GPa": 59.6, "poisson_ratio": 0.3, "elastically_stable": true, "elastic_constants_GPa": {"C11": 77.1, "C12": 39.2, "C13": 40.4, "C22": 80.8, "C23": 29.3, "C33": 76.3, "C44": 18.0, "C55": 27.6, "C66": 30.1}, "density_g_per_cm3": 3.94, "hydrostatic_bulk_modulus_GPa": 50.0, "bulk_modulus_bounds_GPa": [50.0, 50.2], "shear_modulus_bounds_GPa": [22.3, 23.5], "universal_anisotropy_index": 0.27, "bulk_over_shear_modulus": 2.19, "young_moduli_along_x_y_z_GPa": [47.6, 59.5, 53.9], "linear_compressibilities_along_x_y_z_per_TPa": [5.47, 6.99, 7.52], "longitudinal_sound_speed_km_per_s": 4.53, "transverse_sound_speed_km_per_s": 2.41, "mean_sound_speed_km_per_s": 2.69, "debye_temperature_K": 325, "minimum_lattice_thermal_conductivity_W_per_m_K": 0.86}, "ground_state": {"method": "r²SCAN", "program": "dft", "energy_above_hull_meV_per_atom": 0, "magnetic_order": "none"}, "run_times": {"this_property": ["r²SCAN relaxation in a fixed cell for the elastic constants, 7 runs (48 atoms, 36 k-points): from 41 s (2 steps) to 5.2 min (9 steps) on 16 vCPUs, summing to 18 min."]}}